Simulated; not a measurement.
{"formula": "Li4Pu3HfS8", "space_group": "R-3m", "property": "band gap", "method": {"name": "HSE06, without phonons or spin–orbit coupling", "program": "dft", "known_error": "In our tests HSE06 left no gap in two magnets that are measured to have one of about 1 eV or more."}, "notes": ["The calculation keeps the crystal's symmetry, so it could miss a gap that needs orbitals or charges to order, or atoms to pair.", "The remaining notes are on the crystal's structure and ground state.", "A partly filled 5f shell has several states in r²SCAN, and a calculation can end in one that is up to 0.1 eV per atom above the lowest, with another gap and another ranking of the magnetic orders. In our tests, r²SCAN's volumes for metals with moments on plutonium ran from 6% too small to 10% too large.", "The ground state's moments on plutonium are the spins alone, without the orbital moments that spin–orbit coupling brings. The real moments on plutonium, and their order, may be quite different, and in many such metals they vanish.", "DFT can miss strong correlation in the 5f bands of plutonium, so the real states at the Fermi level may be quite different.", "r²SCAN can give a metal moments that are too large, or that the real one lacks, and can choose the wrong order."], "caution": "The crystal's structure or ground state is in some doubt; see the notes after the results.", "structure": {"cell": {"a": 7.867, "c": 18.422}, "sites": [["Li", "3a", 0, 0, 0], ["Li", "9e", 0.5, 0, 0], ["Pu", "9d", 0.5, 0, 0.5], ["Hf", "3b", 0, 0, 0.5], ["S", "6c", 0, 0, 0.2533], ["S", "18h", 0.1545, 0.8455, 0.5819]], "relaxed_in": "r²SCAN", "starting_structure": "a calculated one from the Alexandria database"}, "values": {"band_gap_eV": 0.0}, "ground_state": {"method": "r²SCAN", "program": "dft", "energy_above_hull_meV_per_atom": 56, "band_gap_eV": 0.0, "band_gap_with_spin_orbit_eV": 0.0, "magnetic_order": "ferromagnetic", "kind_of_order_is_decided_in_this_method": false}, "notes_on_the_results": {"notes": ["It isn't counted as a half-metal in HSE06: the minority spin has a gap of 3.24 eV, but the Fermi level lies at or beyond its upper edge.", "The remaining notes are on the crystal's structure and ground state.", "The magnetic order is undecided, since the lowest states are too close to rank with confidence.", "The magnetic order is in doubt, since the runs that ranked the orders may have filled the orbitals differently.", "Spin–orbit coupling takes the ground state's density of states at the Fermi level from 0.50 to 0.71 per eV per atom. So large a change may come from a sharp peak, and is then unreliable."]}, "run_times": {"this_property": ["HSE06 single point with band energies (16 atoms, 4×4×4 k-mesh, bands at 10 k-points, spin-polarised): 24 min on 16 vCPUs (Intel Xeon).", "HSE06 single point with band energies, 3 runs (16 atoms, 4×4×4 k-mesh, bands at 10 k-points, spin-polarised): 6.8 to 8.1 min each on 32 vCPUs (Intel Xeon), summing to 22 min.", "PBEsol+U single point, 5 runs (16 atoms, 2×2×2 k-mesh, spin-polarised): 14 to 72 s each on 4 vCPUs (Intel Xeon), summing to 3.0 min.", "PBEsol+U search for the lowest filling of the orbitals (16 atoms, 2×2×2 k-mesh, spin-polarised, light settings): 82 s on 4 vCPUs (Intel Xeon).", "Together these used 18 vCPU-hours."]}}